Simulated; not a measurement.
{"material": "amorphous SiO₂/largely crystalline HfO₂ with an oxide layer of 75% Ta and 25% Nb", "family": "dipole layers between amorphous silica and largely crystalline hafnia", "design": {"dopant": "Ta", "codopant": "Nb", "share": 25}, "added_cations_1e14_per_cm2": {"Nb": 1.81, "Ta": 5.44}, "method": "Learned potentials made this structure. NEP89 quenched the two films, and PET-MAD relaxed them, and then, with every mass set to 25 u, melted the middle of the stack at 5000 K, held it at 3200 K for 4.5 ps, cooled it to 1400 K in 9 ps and then to 100 K, and relaxed it. r²SCAN at 500 eV (PAW, Γ point, dipole correction) then relaxed it for up to 12 steps, towards 0.12 eV/Å. Atoms tagged 0 stayed where the potentials put them, and those tagged 2 moved as one body. The undoped stacks' and crystalline oxides' values were calculated beforehand in the DFT code, with the same PAW files. A threshold shift is the vacuum step of a blank, which is the same stack with a layer of HfO₂, less this stack's.", "check_against_measurements": "This method missed its check: for six elements, differences between mean shifts were 0.32 V off, where 0.25 was allowed and predicting no change gives 0.44. That supports a large change's direction, and not its size. The other quantities are unchecked. No measured shift was compared for Nb.", "limits": "There is no silicon channel, gate metal or fixed charge, and the layer was put at the interface by hand. The potentials have no explicit long-range electrostatics. PET-MAD's energies favour large dipoles more than r²SCAN's do, so it probably exaggerates differences between layers. The slab's free faces can set its gap. The melt's height is fixed by an assumed volume for each oxide, which the added thickness mostly repeats.", "note": "This is one small glass. Its step scatters from glass to glass by 0.6 to 1.2 V, depending on the layer, so only the mean of many is a prediction. A state's shares are as the DFT code divides it among the atoms, and another division would give other shares.", "zero_of_the_shifts": "The blank only adds HfO₂ to HfO₂, which should shift nothing, yet its vacuum step lies 0.26 ± 0.05 V from that of the stack with no layer, for an unknown cause. So the zero of these shifts is unsure by about that much, and those from the blank were mostly more negative than the measured ones. This layer's mean shift is negative from the blank and positive from the stack with no layer, so the calculation doesn't show which way it moves a threshold.", "threshold_shift_of_all_cells_V": {"mean": -0.196, "standard_error": 0.076, "cells": 127, "mean_from_the_stack_with_no_layer": 0.067}, "r2SCAN": {"vacuum_step_hafnia_less_silica_eV": -1.684, "slab_gap_eV": 3.217, "highest_filled_state_shares": {"O": 0.95, "Si": 0.0, "Hf": 0.01, "Nb": 0.0, "Ta": 0.03}, "lowest_empty_state_shares": {"O": 0.31, "Si": 0.0, "Hf": 0.04, "Nb": 0.6, "Ta": 0.05}, "threshold_shift_V": 0.677, "largest_force_left_eV_per_angstrom": 0.117, "dopants": {"Nb": {"effective_coordination_number": 4.98, "oxygen_bond_angstrom": 1.937, "share_of_its_oxygens_on_Si": 0.09, "share_of_its_oxygens_on_Hf": 0.73}, "Ta": {"effective_coordination_number": 4.82, "oxygen_bond_angstrom": 1.932, "share_of_its_oxygens_on_Si": 0.22, "share_of_its_oxygens_on_Hf": 0.67}}, "Si_O_Si_bridges": 42, "oxygens_on_one_Si": 12, "O_O_bonds": 0}, "structure_from_the_learned_potentials": {"cell_angstrom": [10.5, 10.5, 30.0], "elements": "O Si O Si O O O O O O Si O Si O O O O Si O Si O O O Si O O Si O O O O Si Si Si O O Si O Si O O O O O O O Si Si Si O Si O Si Si O Si O O O O Si O Si Si O O O O O O Si O O Hf O O Hf Hf Hf Hf O Hf O O Hf O Hf Hf Hf Hf O Hf O O O Hf O O Hf Hf O O O O O O O O O O O Hf Hf O O O O O Hf O Hf Hf O Hf Hf O O O Hf O O O O O O O Hf O O O O O O O O O Nb Ta O O O Nb Ta O O O Ta O O O O Ta Ta O O O O O Ta O O O", "tags": "0111001110100100101001000110011000001110001100011101000001111011111110112112122221121222211112211221122221221212112122212112111222211211111212111111111111111111111111111111", "positions_angstrom": [[3.092, 1.121, 7.655], [9.946, 7.079, 12.032], [5.077, 5.748, 10.214], [5.701, 9.371, 10.659], [2.183, 6.984, 5.863], [3.866, 6.94, 7.904], [1.865, 2.302, 9.583], [10.27, 7.457, 10.48], [0.598, 5.961, 12.444], [9.058, 6.115, 8.573], [2.845, 10.083, 10.887], [5.565, 9.463, 7.496], [1.804, 0.98, 8.62], [8.498, 6.34, 12.18], [3.583, 2.873, 5.841], [0.832, 9.074, 6.502], [7.911, 1.871, 10.611], [8.568, 6.41, 7.062], [1.994, 10.156, 9.518], [7.041, 9.083, 8.058], [3.903, 4.361, 8.138], [9.9, 8.42, 12.906], [1.005, 6.893, 8.175], [4.42, 4.039, 6.623], [9.868, 6.897, 6.173], [6.239, 9.301, 12.167], [6.259, 1.69, 10.672], [9.535, 0.22, 5.494], [8.294, 2.97, 8.123], [3.793, 3.769, 16.998], [4.093, 9.05, 10.712], [8.001, 0.454, 6.027], [0.483, 0.132, 6.229], [3.167, 1.306, 6.05], [6.786, 10.088, 5.289], [8.024, 4.979, 6.44], [3.851, 5.273, 11.262], [7.169, 4.176, 13.02], [8.241, 4.765, 11.96], [7.524, 7.674, 7.304], [7.779, 2.079, 5.848], [0.487, 0.898, 7.675], [6.773, 8.691, 9.626], [9.572, 3.897, 12.244], [7.997, 10.326, 7.556], [5.934, 3.531, 6.83], [3.774, 6.914, 6.26], [7.661, 3.167, 9.603], [2.62, 2.594, 11.008], [0.256, 4.907, 10.08], [7.532, 3.424, 6.772], [3.634, 6.009, 12.625], [3.947, 5.738, 9.011], [5.308, 9.598, 5.899], [4.627, 8.132, 5.548], [0.841, 7.464, 6.651], [4.285, 0.281, 5.482], [6.023, 2.91, 9.62], [5.659, 0.371, 10.051], [4.83, 1.065, 16.742], [2.422, 4.257, 16.174], [4.343, 5.45, 5.796], [10.476, 6.331, 9.323], [5.903, 9.116, 13.761], [7.88, 4.54, 10.4], [1.516, 3.348, 11.932], [3.868, 3.624, 11.215], [2.73, 5.72, 10.112], [7.364, 1.469, 17.336], [1.712, 0.873, 5.417], [0.45, 4.516, 11.662], [7.765, 2.977, 19.356], [3.754, 3.069, 22.705], [6.652, 8.343, 19.176], [5.314, 3.155, 14.961], [8.955, 8.316, 24.659], [1.28, 4.992, 19.201], [10.252, 3.064, 24.287], [2.34, 8.317, 23.186], [5.004, 3.065, 24.289], [6.475, 10.065, 22.897], [3.356, 7.033, 14.324], [1.461, 4.916, 17.258], [9.004, 6.564, 22.701], [9.227, 6.606, 20.599], [8.954, 1.318, 24.659], [10.252, 6.564, 24.287], [10.253, 10.064, 24.288], [7.589, 1.315, 23.184], [9.329, 10.138, 20.624], [10.495, 8.34, 21.029], [3.827, 3.002, 20.532], [7.47, 1.363, 14.704], [9.004, 10.064, 22.702], [3.706, 8.318, 24.662], [6.684, 4.946, 19.256], [1.757, 2.999, 15.43], [3.705, 4.822, 24.663], [2.339, 4.818, 23.188], [4.097, 6.503, 20.521], [5.134, 1.338, 20.926], [0.896, 4.815, 24.709], [3.705, 1.318, 24.662], [8.955, 4.816, 24.66], [1.227, 6.567, 22.898], [9.822, 4.076, 18.639], [9.005, 3.065, 22.701], [6.148, 8.314, 24.707], [7.915, 8.293, 20.99], [6.477, 3.064, 22.898], [7.957, 1.272, 21.139], [5.003, 10.064, 24.288], [0.537, 1.447, 15.696], [7.918, 6.569, 19.054], [6.148, 1.315, 24.71], [5.44, 6.554, 18.916], [1.226, 3.065, 22.9], [1.226, 10.067, 22.899], [7.59, 4.815, 23.184], [7.029, 8.937, 17.218], [2.339, 1.316, 23.188], [9.308, 3.212, 20.645], [10.467, 4.877, 20.878], [7.589, 8.316, 23.184], [4.077, 10.041, 20.602], [2.658, 4.786, 20.931], [2.618, 8.321, 21.109], [3.754, 10.066, 22.704], [5.003, 6.564, 24.287], [6.475, 6.564, 22.897], [3.755, 6.568, 22.703], [6.972, 4.074, 17.246], [10.399, 0.635, 13.898], [0.897, 8.315, 24.711], [3.61, 8.605, 16.154], [2.588, 1.206, 20.894], [6.647, 1.19, 19.533], [5.152, 4.694, 20.616], [7.878, 4.901, 21.017], [0.897, 1.314, 24.711], [2.042, 0.797, 17.15], [6.148, 4.814, 24.709], [5.148, 8.259, 20.752], [3.028, 5.396, 15.233], [5.784, 1.78, 12.221], [1.676, 8.078, 14.355], [1.346, 8.295, 19.647], [6.528, 2.561, 13.742], [0.162, 6.824, 19.082], [2.094, 0.172, 14.744], [4.869, 10.288, 14.345], [3.602, 10.34, 15.834], [7.742, 10.262, 16.115], [5.232, 2.786, 18.886], [2.146, 2.927, 19.161], [9.535, 10.269, 16.187], [1.436, 1.07, 18.981], [10.427, 1.497, 20.367], [2.636, 9.876, 19.142], [3.168, 1.107, 11.415], [5.188, 7.722, 14.04], [5.379, 2.85, 16.932], [0.807, 9.541, 13.53], [0.254, 9.854, 19.083], [2.59, 6.725, 19.172], [7.963, 10.109, 19.246], [1.846, 9.498, 11.996], [5.436, 10.089, 19.084], [8.837, 2.945, 17.438], [9.456, 2.949, 15.733], [10.34, 1.711, 17.778], [7.305, 9.288, 14.536]]}, "structure_after_r2SCAN": {"cell_angstrom": [10.5, 10.5, 30.0], "elements": "O Si O Si O O O O O O Si O Si O O O O Si O Si O O O Si O O Si O O O O Si Si Si O O Si O Si O O O O O O O Si Si Si O Si O Si Si O Si O O O O Si O Si Si O O O O O O Si O O Hf O O Hf Hf Hf Hf O Hf O O Hf O Hf Hf Hf Hf O Hf O O O Hf O O Hf Hf O O O O O O O O O O O Hf Hf O O O O O Hf O Hf Hf O Hf Hf O O O Hf O O O O O O O Hf O O O O O O O O O Nb Ta O O O Nb Ta O O O Ta O O O O Ta Ta O O O O O Ta O O O", "tags": "0111001110100100101001000110011000001110001100011101000001111011111110112112122221121222211112211221122221221212112122212112111222211211111212111111111111111111111111111111", "positions_angstrom": [[3.092, 1.121, 7.655], [10.066, 6.981, 12.085], [5.137, 5.722, 10.16], [5.798, 9.272, 10.711], [2.183, 6.984, 5.863], [3.866, 6.94, 7.904], [1.891, 2.278, 9.596], [10.287, 7.393, 10.523], [0.733, 5.867, 12.407], [9.058, 6.115, 8.573], [2.923, 10.033, 10.856], [5.565, 9.463, 7.496], [1.804, 0.98, 8.62], [8.63, 6.231, 12.294], [3.583, 2.873, 5.841], [0.832, 9.074, 6.502], [8.056, 1.837, 10.625], [8.568, 6.41, 7.062], [2.035, 10.14, 9.509], [7.041, 9.083, 8.058], [3.903, 4.361, 8.138], [10.114, 8.272, 13.033], [1.005, 6.893, 8.175], [4.42, 4.039, 6.623], [9.868, 6.897, 6.173], [6.368, 9.056, 12.2], [6.413, 1.623, 10.783], [9.535, 0.22, 5.494], [8.294, 2.97, 8.123], [4.275, 3.386, 17.229], [4.181, 9.007, 10.703], [8.001, 0.454, 6.027], [0.483, 0.132, 6.229], [3.167, 1.306, 6.05], [6.786, 10.088, 5.289], [8.024, 4.979, 6.44], [3.98, 5.167, 11.242], [7.415, 4.011, 13.173], [8.372, 4.659, 12.034], [7.524, 7.674, 7.304], [7.779, 2.079, 5.848], [0.487, 0.898, 7.675], [6.817, 8.631, 9.611], [9.723, 3.793, 12.182], [7.997, 10.326, 7.556], [5.934, 3.531, 6.83], [3.774, 6.914, 6.26], [7.721, 3.134, 9.637], [2.728, 2.534, 10.98], [0.315, 4.868, 10.023], [7.532, 3.424, 6.772], [3.841, 5.758, 12.687], [3.947, 5.738, 9.011], [5.308, 9.598, 5.899], [4.627, 8.132, 5.548], [0.841, 7.464, 6.651], [4.285, 0.281, 5.482], [6.099, 2.821, 9.718], [5.814, 0.298, 10.188], [5.337, 0.623, 16.792], [2.918, 3.876, 16.381], [4.343, 5.45, 5.796], [10.481, 6.31, 9.319], [6.137, 8.813, 13.802], [7.919, 4.49, 10.484], [1.663, 3.322, 11.912], [4.001, 3.527, 11.14], [2.791, 5.675, 10.176], [7.828, 1.035, 17.537], [1.712, 0.873, 5.417], [0.575, 4.453, 11.593], [8.239, 2.521, 19.583], [4.333, 2.601, 22.932], [7.181, 7.908, 19.359], [5.662, 2.882, 15.163], [9.534, 7.847, 24.886], [1.82, 4.524, 19.443], [10.831, 2.596, 24.515], [2.919, 7.848, 23.414], [5.583, 2.596, 24.516], [7.054, 9.596, 23.124], [3.685, 6.692, 14.438], [1.934, 4.455, 17.5], [9.583, 6.095, 22.929], [9.77, 6.138, 20.82], [9.533, 0.849, 24.886], [10.83, 6.096, 24.514], [10.832, 9.595, 24.515], [8.168, 0.846, 23.411], [9.838, 9.669, 20.842], [11.062, 7.873, 21.279], [4.364, 2.529, 20.738], [7.779, 1.142, 14.862], [9.583, 9.595, 22.929], [4.285, 7.849, 24.89], [7.237, 4.522, 19.438], [2.276, 2.596, 15.637], [4.284, 4.353, 24.89], [2.918, 4.349, 23.415], [4.654, 6.038, 20.732], [5.679, 0.875, 21.171], [1.475, 4.346, 24.937], [4.284, 0.85, 24.889], [9.534, 4.348, 24.887], [1.806, 6.098, 23.126], [10.296, 3.62, 18.888], [9.584, 2.597, 22.928], [6.727, 7.846, 24.934], [8.485, 7.848, 21.206], [7.056, 2.596, 23.126], [8.503, 0.81, 21.355], [5.582, 9.596, 24.516], [0.982, 1.112, 15.884], [8.461, 6.144, 19.262], [6.726, 0.846, 24.937], [5.976, 6.116, 19.12], [1.805, 2.597, 23.127], [1.805, 9.598, 23.126], [8.169, 4.346, 23.411], [7.505, 8.572, 17.374], [2.918, 0.848, 23.415], [9.817, 2.749, 20.862], [11.013, 4.395, 21.109], [8.168, 7.847, 23.411], [4.611, 9.577, 20.82], [3.226, 4.321, 21.163], [3.183, 7.86, 21.326], [4.333, 9.598, 22.931], [5.582, 6.096, 24.515], [7.054, 6.096, 23.124], [4.334, 6.099, 22.93], [7.423, 3.628, 17.477], [10.82, 0.463, 14.037], [1.476, 7.847, 24.938], [3.98, 8.206, 16.264], [3.131, 0.729, 21.106], [7.15, 0.736, 19.749], [5.701, 4.207, 20.763], [8.425, 4.453, 21.226], [1.476, 0.846, 24.939], [2.53, 0.406, 17.376], [6.726, 4.345, 24.937], [5.713, 7.804, 20.955], [3.423, 5.066, 15.438], [6.019, 1.657, 12.362], [2.058, 7.793, 14.294], [1.875, 7.826, 19.89], [6.845, 2.356, 13.889], [0.697, 6.358, 19.328], [2.387, -0.244, 14.983], [5.065, 9.934, 14.396], [3.961, 9.948, 15.988], [8.091, 9.912, 16.215], [5.659, 2.213, 19.051], [2.643, 2.465, 19.407], [9.885, 9.898, 16.21], [1.951, 0.599, 19.212], [10.95, 1.042, 20.57], [3.147, 9.418, 19.36], [3.273, 1.048, 11.379], [5.506, 7.377, 14.082], [5.844, 2.417, 17.109], [1.097, 9.308, 13.624], [0.766, 9.385, 19.318], [3.125, 6.257, 19.413], [8.473, 9.655, 19.462], [1.974, 9.432, 12.008], [5.939, 9.641, 19.29], [9.325, 2.489, 17.668], [9.936, 2.608, 15.969], [10.779, 1.232, 17.98], [7.522, 9.038, 14.609]]}, "run_times": ["melt and quench of 2 cells with the learned potential PET-MAD, 64 runs (172 atoms): 3,466 to 6,627 s each on 4 vCPUs (AMD EPYC, Intel Xeon).", "r²SCAN relaxation, 128 runs (172 atoms): 137 to 808 s each on 16 vCPUs (AMD EPYC, Intel Xeon).", "HSE06 single point, 4 runs (172 atoms): 474 to 618 s each on 16 vCPUs (AMD EPYC)."]}